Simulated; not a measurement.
{"formula": "YAlSe3", "space_group": "Pm", "property": "surface energy and band edges", "of": {"face": "(1 0 -2)", "terminations": ["Se, with Y at 0.15 Å and Se at 1.56 Å beneath it as cut", "Se, with Al at 0.41 Å and Se at 1.74 Å beneath it as cut"]}, "method": {"name": "r²SCAN+rVV10 on a slab, with HSE06 for the band edges that are marked so", "program": "dft", "known_error": "We haven't tested such a face's values against measurement."}, "notes": ["The cut isn't flat, but goes round some atoms.", "The cut breaks 3.4 Y–Se (2.97 Å) and 1.7 Al–Se (2.43 Å) bonds per nm², for the two new faces together.", "The slab's two sides differ, so its energy and stress are their means, and any pair of numbers is in the order of the terminations.", "The slab is bare and stoichiometric. A learned potential (PET-OMat) chose its cut and starting positions, from which r²SCAN+rVV10 relaxed it, with its middle held. A reconstruction may have been missed.", "The remaining notes are on the crystal's structure and ground state.", "The gap in r²SCAN+rVV10 is typically 20 to 30% too narrow, by our tests."], "caution": "Some of these results are doubtful; see the notes after them.", "values": {"mean_surface_energy_J_per_m2": 0.53, "ionisation_energy_eV": null, "electron_affinity_eV": null, "mean_tensile_surface_stress_averaged_over_directions_N_per_m": -0.1, "outer_atoms_move_out_from_slab_middle_A": [{"Se": 0.08}, {"Se": -0.16}]}, "structure": {"cell": {"a": 7.256, "b": 3.887, "c": 10.224, "beta": 105.87}, "sites": [["Y", "1a", 0, 0, 0], ["Y", "1a", 0.0009, 0, 0.3758], ["Al", "1b", 0.2121, 0.5, 0.6527], ["Al", "1b", 0.5685, 0.5, 0.0159], ["Se", "1a", 0.3619, 0, 0.5849], ["Se", "1a", 0.6326, 0, 0.1611], ["Se", "1b", 0.127, 0.5, 0.2147], ["Se", "1b", 0.2325, 0.5, 0.8936], ["Se", "1b", 0.7407, 0.5, 0.8547], ["Se", "1b", 0.8812, 0.5, 0.5307]], "relaxed_in": "r²SCAN+rVV10", "starting_structure": "a calculated one from the Alexandria database", "slab": {"atoms": 50, "thickness_A": 23.3, "surface_cell": {"a": 3.89, "b": 15.3, "gamma": 90.0}}}, "ground_state": {"method": "r²SCAN+rVV10", "program": "dft", "energy_above_hull_meV_per_atom": 25, "magnetic_order": "none"}, "notes_on_the_results": {"notes": ["Once relaxed, the slab seems to have an electric field inside, which tilts its levels from one face to the other. So its levels are unreliable, and aren't given as values.", "The slab has a gap of at most 0.2 eV, because its faces have states of their own or charge passes between them. Moments or a larger reconstruction could widen the gap and lower the energy.", "Another cut of this face gives 0.54 J/m², as the mean of its two sides."]}, "run_times": {"this_property": ["The learned potential PET-OMat, first guess at the structure, which DFT may not use (10 atoms): 11 s on 4 vCPUs (AMD EPYC).", "The learned potential PET-OMat, screening and relaxations of candidate slabs, 5 runs (at most 128 atoms): from 45 s (1 face) to 5.4 min (13 faces) on 16 vCPUs, summing to 10 min.", "r²SCAN+rVV10 single point, 28 runs: from 10 s (20 atoms, 36 k-points) to 4.6 min (100 atoms, 28 k-points, cell with vacuum) on 16 vCPUs (AMD EPYC), summing to 35 min.", "r²SCAN+rVV10 single point, 7 runs: from 15 s (10 atoms, 48 k-points) to 32 s (10 atoms, 128 k-points) on 4 vCPUs (AMD EPYC), summing to 2.3 min.", "r²SCAN+rVV10 single point (10 atoms, 756 k-points): 58 s on 16 vCPUs (Intel Xeon).", "r²SCAN+rVV10 single point, 2 runs: 4 s (10 atoms, 840 k-points) and 5 s (30 atoms, 42 k-points, cell with vacuum) on one H100 GPU.", "r²SCAN+rVV10 relaxation in a fixed cell, 2 runs (30 atoms, cell with vacuum): 38 s (5 k-points, 8 steps) and 60 s (20 k-points, 4 steps) on 16 vCPUs (AMD EPYC).", "r²SCAN+rVV10 relaxation in a fixed cell, 5 runs (cell with vacuum): from 70 s (30 atoms, 10 k-points, 8 steps) to 4.3 min (100 atoms, 6 k-points, 8 steps) on 16 vCPUs (AMD EPYC), summing to 12 min.", "r²SCAN+rVV10 single point with band energies, 3 runs (cell with vacuum): from 2.2 min (50 atoms, 16 k-points, bands at 21 k-points) to 5.1 min (100 atoms, 6 k-points, bands at 14 k-points) on 16 vCPUs (AMD EPYC), summing to 9.8 min.", "r²SCAN+rVV10 single point with band energies, 2 runs (10 atoms, bands at 1 k-point): 12 s (30 k-points) and 14 s (36 k-points) on 4 vCPUs (AMD EPYC).", "HSE06 single point with band energies (10 atoms, 36 k-points, bands at 3 k-points): 22 s on 16 vCPUs (AMD EPYC).", "HSE06 single point, 3 runs (cell with vacuum): from 2.1 min (60 atoms, 2 k-points) to 5.0 min (30 atoms, 12 k-points) on 16 vCPUs (AMD EPYC), summing to 9.3 min.", "Together these used 21 vCPU-hours and 9 s of an H100.", "These runs were for 7 cuts of its faces together."]}}